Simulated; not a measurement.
{"material": "amorphous La₄₆Hf₄₀Sc₁₄ oxide", "nominal_atomic_percent": {"Hf": 14.81, "La": 17.04, "O": 62.96, "Sc": 5.19}, "how_its_cells_were_made": "The learned potential PET-MAD-S 1.6 cooled 6 melts of about 99 atoms (starting temperature 4200 to 4500 K) at 93 to 290 K/ps, with its pressure corrected to DFT's, to 45% of their starting temperature, and then to 300 K in a few ps. VASP, in r²SCAN+rVV10 without spin, then relaxed each glass's atoms and volume at 0 K. Springs kept the hot anions from pairing. So fast a quench leaves more disorder than a real glass has, and the composition may really crystallise or unmix.", "cells": 6, "density": {"method": "The volume that VASP's r²SCAN+rVV10 gave after the learned potential's quench.", "known_error": "It was 4% from the measured density (root mean square) in 45 oxide glasses and dense films.", "g_per_cm3": 7.2}, "thermal_conductivity": {"method": "Calculated by the harmonic theory of Allen and Feldman, in r²SCAN+rVV10 without spin, by our plane-wave PAW DFT code. That relaxed each cell's atoms again at its volume, to 0.003 eV/Å, and found its force constants by perturbation theory, at 500 eV and Γ. They were interpolated to 4×4×4 wavevectors, with the long-ranged forces of the Born charges. A mode's diffusivity sums its couplings to the others by the heat flux, and we gave that sum's delta function a Gaussian's standard deviation of 0.95 to 0.99 meV, which is four spacings of the lower half of the modes. The modes have Bose–Einstein statistics, and the structure is frozen at every temperature. Anharmonicity, the long free paths of sound waves, any electrons' heat and a film's interfaces are left out.", "known_error": "It usually reads low, and it failed its check on films. For about 55 bulk oxide glasses at room temperature, it gave a median 0.8 of the measured value, and 0.65 to 1.1 for eight in ten. About a quarter of those were measured as diffusivities, which we multiplied by our own heat capacities. For 19 oxide and nitride films the median was 0.8 too, but that range was 0.5 to 1.6, and it predicted the changes between one laboratory's films no better than assuming none. In–Zn and In–Ga–Zn oxides read 0.45 to 0.75, and no oxide of Hf or Zr could be checked. Other temperatures are nearly unchecked, and the cold values can be much lower still, as Si₃N₄'s was at 100 K.", "numerical_tests": "In tests on three to fourteen oxide cells each, other k-points, a higher cutoff or HSE06 moved the value at 300 K by under 2%. Twice the atoms moved Al₂O₃'s by 2%, and SiO₂'s by −1 ± 8%. VASP's force constants, with our own sum, agreed within 3% in two cells.", "cautions": ["Some of these results are doubtful; see the notes after them."], "at_300_k_w_per_m_k": 0.772, "its_standard_error_over_the_cells": 0.02, "by_cell_at_300_k_w_per_m_k": {"1": 0.702, "2": 0.714, "3": 0.778, "4": 0.813, "5": 0.795, "6": 0.831}, "thermal_diffusivity_at_300_k_mm2_per_s": 0.334, "by_temperature_w_per_m_k": {"100 K": 0.41, "150 K": 0.554, "200 K": 0.655, "250 K": 0.725, "300 K": 0.772, "400 K": 0.829, "500 K": 0.859, "600 K": 0.877}, "notes_on_the_results": {"cautions": ["In cells 2 and 6, some interpolated modes away from Γ are imaginary, and are left out."]}}, "minimum_thermal_conductivity": {"method": "Cahill and Pohl's formula, for comparison, with the speeds of sound from Voigt's averages of VASP's r²SCAN+rVV10 elastic constants. For those a learned potential proposed how the ions follow a strain.", "known_error": "For about 75 oxides and nitrides, the value at 300 K was a median 1.0 times the measured one, and 0.7 to 1.6 for eight in ten. Such cells' Young's moduli average about a fifth under the measured ones, so the speeds are probably a tenth low.", "longitudinal_and_transverse_speeds_km_per_s": [4.62, 2.35], "at_300_k_w_per_m_k": 0.8, "at_high_temperature_w_per_m_k": 0.88}, "thermodynamics": {"method": "Our harmonic sums over the same r²SCAN+rVV10 modes of our DFT code, at constant volume.", "known_error": "They weren't checked against measurements. They leave out anharmonicity, expansion, the glass transition and the configurational entropy.", "heat_capacity_j_per_g_k": {"100 K": 0.147, "150 K": 0.214, "200 K": 0.262, "250 K": 0.297, "300 K": 0.321, "400 K": 0.35, "500 K": 0.366, "600 K": 0.375}, "vibrational_entropy_at_300_k_j_per_k_and_mole_of_atoms": 22.9, "zero_point_energy_mev_per_atom": 58.9}, "vibrations": {"method": "Our sums over the same harmonic r²SCAN+rVV10 modes and Allen–Feldman diffusivities of our DFT code, with the cells pooled. A participation ratio is 1 where all atoms share a mode's energy equally.", "known_error": "They weren't checked against measurements. In four cells of various glasses, VASP's wavenumbers agreed within about 5 cm⁻¹ (root mean square). So small a cell describes the lowest band poorly, and overstates a localised mode's participation ratio.", "columns": ["per cent of the modes", "their mean diffusivity in mm²/s", "per cent of the conductivity at 300 K", "their mean participation ratio at Γ", "per cent of the infrared intensity at Γ, by the Born charges of every cell"], "by_wavenumber_per_cm": {"0 to 50": [2.5, 0.747, 7.0, 0.18, 0.2], "50 to 100": [10.2, 0.468, 17.5, 0.25, 1.4], "100 to 150": [11.6, 0.381, 16.0, 0.28, 3.1], "150 to 200": [9.5, 0.301, 10.1, 0.35, 5.7], "200 to 250": [8.7, 0.255, 7.5, 0.38, 10.8], "250 to 300": [8.8, 0.283, 8.0, 0.36, 17.5], "300 to 350": [8.2, 0.305, 7.6, 0.35, 17.2], "350 to 400": [7.8, 0.306, 6.8, 0.34, 13.2], "400 to 450": [7.1, 0.301, 5.7, 0.33, 9.6], "450 to 500": [6.6, 0.305, 4.9, 0.3, 7.9], "500 to 550": [5.6, 0.287, 3.6, 0.29, 4.7], "550 to 600": [4.6, 0.277, 2.6, 0.27, 4.2], "600 to 650": [3.2, 0.274, 1.7, 0.24, 1.9], "650 to 700": [2.7, 0.163, 0.7, 0.17, 1.1], "700 to 750": [2.2, 0.081, 0.3, 0.13, 1.0], "750 to 800": [0.7, 0.03, 0.0, 0.05, 0.3], "800 to 850": [0.1, 0.002, 0.0, 0.03, 0.0], "850 to 900": [0.1, 0.054, 0.0, 0.02, 0.1]}}, "dielectric_response": {"method": "Perturbation theory in r²SCAN+rVV10 by our DFT code, on a shifted 2×2×2 mesh, with the ions' part from the harmonic modes at Γ. One soft mode can dominate that part in a cell, so these are medians over every cell.", "known_error": "These weren't themselves checked against measurements. In 356 oxide cells both constants were a median 2% above those of a method in VASP, whose static constant erred by about 25% against measured oxides. That one was 1.6 to 1.8 times too high for five of nine films with much La or Zr, and only 0.4 to 0.6 of the four highest measured constants, those of Nb₂O₅, SrTa₂O₆, LaLuO₃ and a bismuth borate.", "electronic_dielectric_constant": 4.32, "static_dielectric_constant": 24.0, "mean_born_charges_e": {"Hf": 4.85, "La": 4.18, "O": -2.58, "Sc": 3.65}}, "notes_on_the_results": {"remarks": ["1 of the 6 melts showed Bragg peaks at first, and ended amorphous only when cooled again, faster."]}, "run_times": ["r²SCAN+rVV10 relaxation, perturbation theory with a field and Allen–Feldman sums in our DFT code, 6 runs (97 to 100 atoms): 724 to 862 s each on 16 vCPUs (AMD EPYC)."]}